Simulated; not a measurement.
{"formula": "La4B4Br5", "space_group": "C2/m", "property": "surface energy and work function", "of": {"face": "(2 0 -1)", "terminations": ["Br, with Br at 1.10 Å, La at 1.18 Å and La at 2.91 Å beneath it as cut", "Br, with Br at 0.79 Å, Br at 1.10 Å, La at 1.18 Å and La at 2.91 Å beneath it as cut"]}, "method": {"name": "r²SCAN+rVV10 on a slab", "program": "dft", "known_error": "In our r²SCAN tests, work functions were 0.2 eV too low on average and up to 0.7 (37 faces of 16 crystals), and five elements' mean surface energies within 21% of measurement; compounds' are untested."}, "notes": ["The surface stress is rough: in our test on one face of a metal, it went from 0.8 to 1.9 N/m with the mesh and the thickness.", "The cut isn't flat, but goes round some atoms.", "The cut breaks 8.3 La–Br (3.18 to 3.34 Å) bonds per nm², for the two new faces together.", "The slab's two sides differ, so its energy and stress are their means, and any pair of numbers is in the order of the terminations.", "The slab is bare and stoichiometric. A learned potential (PET-OMat) chose its cut and starting positions, from which r²SCAN+rVV10 relaxed it, with its middle held. A reconstruction may have been missed, and no other thickness was tried."], "caution": "Some of these results are doubtful; see the notes after them.", "structure": {"cell": {"a": 18.247, "b": 4.296, "c": 19.122, "beta": 117.77}, "sites": [["La", "4i", 0.1157, 0, 0.3014], ["La", "4i", 0.1581, 0, 0.583], ["La", "4i", 0.3411, 0, 0.2248], ["La", "4i", 0.3722, 0, 0.8768], ["B", "4i", 0.1918, 0, 0.2136], ["B", "4i", 0.2734, 0, 0.3256], ["B", "8j", 0.233, 0.3154, 0.2702], ["Br", "2a", 0, 0, 0], ["Br", "2d", 0, 0.5, 0.5], ["Br", "4i", 0.0401, 0, 0.6666], ["Br", "4i", 0.22, 0, 0.9061], ["Br", "4i", 0.3332, 0, 0.5666], ["Br", "4i", 0.4955, 0, 0.1832]], "relaxed_in": "r²SCAN+rVV10", "starting_structure": "a measured one from the Crystallography Open Database", "slab": {"atoms": 52, "thickness_A": 18.2, "surface_cell": {"a": 4.3, "b": 17.06, "gamma": 82.8}}}, "values": {"mean_surface_energy_J_per_m2": 0.34, "work_function_eV": [2.79, 4.0], "mean_tensile_surface_stress_averaged_over_directions_N_per_m": 0.1, "outer_atoms_move_out_from_slab_middle_A": [{"Br": -0.15}, {"Br": 0.1}]}, "ground_state": {"method": "r²SCAN+rVV10", "program": "dft", "energy_above_hull_meV_per_atom": 0, "magnetic_order": "none"}, "notes_on_the_results": {"notes": ["The atoms of so soft a crystal can stay where the learned potential left them, with forces under the limit, so the outer atoms' moves are unsure.", "The final run, on a finer mesh than the relaxation's, leaves forces of up to 0.11 eV/Å, so the moves are rough."]}, "run_times": {"this_property": ["The learned potential PET-OMat, first guess at the structure, which DFT may not use (26 atoms): 13 s on 4 vCPUs (Intel Xeon).", "The learned potential PET-OMat, screening and relaxations of candidate slabs, 3 runs (at most 112 atoms): from 99 s (1 face) to 6.0 min (14 faces) on 16 vCPUs, summing to 10 min.", "r²SCAN+rVV10 relaxation in a fixed cell, 4 runs (52 atoms, cell with vacuum, 5 steps): from 78 s (18 k-points) to 4.0 min (27 k-points) on 16 vCPUs (Intel Xeon), summing to 8.8 min.", "r²SCAN+rVV10 single point, 7 runs: from 33 s (52 atoms, 39 k-points, cell with vacuum) to 3.8 min (52 atoms, 52 k-points, cell with vacuum) on 16 vCPUs, summing to 15 min.", "r²SCAN+rVV10 single point with band energies, 2 runs (52 atoms, 42 k-points, bands at 17 k-points, cell with vacuum): 76 to 78 s each on 16 vCPUs (AMD EPYC).", "Together these used 9.7 vCPU-hours.", "These runs were for 4 cuts of its faces together."]}}